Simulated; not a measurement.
{"formula": "EuMg(CO3)2", "space_group": "R-3", "property": "effective masses", "method": {"name": "r²SCAN without spin–orbit coupling or phonons, as the bare bands' conductivity masses, averaged over each edge's carriers at 300 K", "program": "The DFT code and BoltzTraP2 26.3.1", "known_error": "We have no test on magnets or on bands as narrow as its holes', whose masses depend strongly on the functional, and whose real carriers often hop as small polarons."}, "notes": ["A carrier's mass is the harmonic mean over directions.", "The distance to the next band is the least at one k-point, among the states within 0.1 eV of the edge.", "A density-of-states mass is that of one band with both spins which would hold as many carriers.", "Spin–orbit coupling on its heavy atoms can change the masses markedly.", "The moments are held in their order, which a real crystal may have lost at 300 K. Another order, even of nearly the same energy, can halve or double a heavy mass.", "Values are capped at 50 mₑ. A heavier mass is only rough, and the interpolation's noise can make it far too light.", "r²SCAN puts europium's filled 4f states too high, so the holes here may be theirs where a real crystal's aren't.", "Coordinates of k are in the reciprocal axes of the conventional cell.", "The remaining notes are on the crystal's structure and ground state.", "r²SCAN can make the volume of a compound of divalent Eu 5% too small.", "r²SCAN puts europium's filled 4f states too high, so the real gap may be much wider than r²SCAN's.", "r²SCAN can choose the wrong magnetic order, or give one to a crystal that really has none."], "caution": "Some of these results are doubtful; see the notes after them.", "structure": {"cell": {"a": 4.91, "c": 16.433}, "sites": [["Eu", "3a", 0, 0, 0], ["Mg", "3b", 0, 0, 0.5], ["C", "6c", 0, 0, 0.2398], ["O", "18f", 0.0467, 0.4401, 0.9081]], "relaxed_in": "r²SCAN", "starting_structure": "a calculated one from the Open Quantum Materials Database"}, "values": {"electron_mass_mₑ": 1.1, "electron_masses_by_direction_mₑ": {"in the ab plane": 1.1, "along c": 1.2}, "electron_density_of_states_mass_mₑ": 0.7, "effective_density_of_conduction_states_at_300_K_per_cm3": 1.5e+19, "conduction_bottom_at": "zone-boundary point k = (0, 0, 1.5)", "distance_to_the_next_conduction_band_of_its_spin_eV": 0.22, "distance_to_the_conduction_bottom_of_the_other_spin_eV": 0.14, "hole_mass_mₑ": "over 50", "hole_masses_by_direction_mₑ": {"in the ab plane": "over 50", "along c": "over 50"}, "hole_density_of_states_mass_mₑ": "over 50", "valence_top_at": "zone-boundary point k = (0.5, 0, 0.5)", "distance_to_the_next_valence_band_of_its_spin_eV": 0.0, "distance_to_the_valence_top_of_the_other_spin_eV": "over 3"}, "ground_state": {"method": "r²SCAN", "program": "dft", "energy_above_hull_meV_per_atom": 13, "magnetic_order": "ferromagnetic", "kind_of_order_is_decided_in_this_method": false}, "notes_on_the_results": {"notes": ["Holes, whose edge lies at the zone-boundary point k = (0.5, 0, 0.5): 220 mₑ in the ab plane and 540 along c, with a harmonic mean of 270. Their density-of-states mass, that of one band with both spins which would hold as many carriers as all their valleys do, is 69 mₑ. At the edge's own wavevector, the next band of its spin lies 0.01 eV lower. Among the states within 0.1 eV of the edge, that vertical distance falls to zero. The other spin's edge lies about 4.52 eV lower.", "The gap of these bands, 1.08 eV, is well under HSE06's, 3.33, so their edges may be other states than the real ones, or have other shapes.", "The remaining notes are on the crystal's structure and ground state.", "The magnetic order is undecided, since the lowest states are too close to rank with confidence.", "The gap depends on the order: in r²SCAN and on the same k-points, another state, with opposed spins and no net moment, has a gap that is 0.11 eV wider."]}, "run_times": {"this_property": ["r²SCAN single point with band energies, 5 runs (10 atoms, 8×8×8 k-mesh, spin-polarised): from 12 s (bands at 320 k-points) to 21 s (bands at 157 k-points) on 16 vCPUs, summing to 82 s.", "BoltzTraP2, band interpolation and Boltzmann transport (10 atoms, 11 bands, 277 irreducible k-points): 12 s on 4 vCPUs (AMD EPYC).", "Together these used 23 vCPU-minutes."]}}